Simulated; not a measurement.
{"formula": "CuTiTeO6", "space_group": "C2/c", "property": "altermagnetism and spin splitting", "method": {"name": "r²SCAN+U (U = 3 eV on Cu and 1.4 eV on Ti)", "program": "dft", "known_error": "Its classing of a given order agreed with a second analysis for all 137 antiferromagnets in our tests, so it is as sure as the calculated order and structure."}, "notes": ["These values belong to the calculated collinear order, which may well not be the real one, and another order would have others.", "In the calculated order, spins are parallel out to 4.51 Å, and opposed in all of the Cu–Cu pairs at 4.96 Å and in half at 5.18 Å. The real crystal's pattern can be another.", "The values leave out spin–orbit coupling.", "The remaining notes are on the crystal's structure and ground state.", "In our tests on ten oxides and oxychlorides of divalent Cu, the gap in r²SCAN with a U missed measured ones by 0.4 eV on average, and was from 1.0 too narrow to 0.4 too wide.", "r²SCAN+U can choose the wrong magnetic order, or give one to a crystal that really has none.", "With a U, an order of the d orbitals can distort a crystal far more than it really does."], "caution": "Some of these results are doubtful; see the notes after them.", "structure": {"cell": {"a": 4.96, "b": 9.102, "c": 9.016, "beta": 91.07}, "sites": [["Cu", "4a", 0, 0, 0], ["Ti", "4e", 0, 0.3069, 0.25], ["Te", "4e", 0, 0.6331, 0.25], ["O", "8f", 0.1575, 0.4751, 0.3644], ["O", "8f", 0.1796, 0.1467, 0.3707], ["O", "8f", 0.1829, 0.2192, 0.8616]], "relaxed_in": "r²SCAN+U (U = 3 eV on Cu and 1.4 eV on Ti)", "starting_structure": "a calculated one from the Alexandria database"}, "values": {"is_altermagnet": false, "largest_spin_moment_within_a_sphere_μB": 0.76, "best_other_order_less_best_altermagnet_meV_per_magnetic_atom": -0.2}, "ground_state": {"method": "r²SCAN+U", "program": "dft", "energy_above_hull_meV_per_atom": 67, "magnetic_order": "antiferromagnetic"}, "notes_on_the_results": {"notes": ["It isn't an altermagnet, since a translation takes one spin's atoms to the other's, which makes the two spins' bands the same at every k-point. Of the orders that were searched, the best altermagnet lies within 0.5 meV per Cu of it, which is too close to rank. That compares the best order of each sort on the structure and k-points of the search's rougher runs, and so leaves out what each gains by relaxing.", "The remaining notes are on the crystal's structure and ground state.", "The crystal's relaxation began in space group P-31c with 18 atoms in the primitive cell, and didn't keep that symmetry.", "The crystal lies 67 meV per atom above another structure of this formula, one from our own calculations in space group Pc."]}}